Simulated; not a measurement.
{"formula": "MnFe5Al6", "space_group": "Cmmm", "property": "magnetic moments under pressure", "method": {"name": "r²SCAN, from cells of slightly less and more volume with the shape and atoms relaxed, at 0 K", "program": "dft", "known_error": "In our tests of r²SCAN on three strongly magnetic metals, the net moment's fall with pressure was within 12% of the measured one in two of them, but three times too small in YFe₂, and in 29 crystals whose d ln m/d ln V was 1 or more, another meta-GGA found no magnetic order in half, and typically differed by a factor of two in the rest."}, "notes": ["The remaining notes are on the crystal's structure and ground state.", "A non-collinear magnetic order, of which none was calculated, may be lower.", "r²SCAN can give a metal moments that are too large, or that the real one lacks, and can choose the wrong order."], "caution": "The crystal's structure or ground state is in some doubt; see the notes after the results.", "structure": {"cell": {"a": 3.734, "b": 11.231, "c": 7.416}, "sites": [["Mn", "2a", 0, 0, 0], ["Fe", "2d", 0, 0, 0.5], ["Fe", "4i", 0, 0.3313, 0], ["Fe", "4j", 0, 0.3329, 0.5], ["Al", "4l", 0, 0.5, 0.2503], ["Al", "8n", 0, 0.1668, 0.2503]], "relaxed_in": "r²SCAN", "starting_structure": "a calculated one from the Alexandria database"}, "values": {"log_moment_slope_with_log_volume": 0.89, "hydrostatic_bulk_modulus_GPa": 133}, "ground_state": {"method": "r²SCAN", "program": "dft", "energy_above_hull_meV_per_atom": 0, "magnetic_order": "ferrimagnetic"}, "notes_on_the_results": {"notes": ["With 2% less and more volume (steps of 0.02 in ln V), and the shape and atoms relaxed, in the same magnetic order, the pressure changes by +2.77 and −2.54 GPa, which is a bulk modulus of 133 GPa. Each 1% of volume changes a by 0.31%, b by 0.29% and c by 0.40%.", "The integral of the spin density's size, which is 1.43 μB per atom, changes by −1.79% when squeezed and by +1.75% when stretched, so d ln m/d ln V is 0.89. The net moment changes by −0.011 and +0.012 μB per formula unit.", "The remaining notes are on the crystal's structure and ground state.", "The crystal's relaxation moved far from the starting structure."]}, "run_times": {"this_property": ["r²SCAN relaxation in a fixed cell, 8 runs (12 atoms, 600 k-points, spin-polarised): from 19 s (2 steps) to 36 s (3 steps) on 16 vCPUs (AMD EPYC), summing to 3.5 min."]}}